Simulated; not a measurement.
{"formula": "CaCoAs2O7", "space_group": "P2_1/c", "property": "altermagnetism and spin splitting", "method": {"name": "r²SCAN+U (U = 2.3 eV on Co)", "program": "dft", "known_error": "Its classing of a given order agreed with a second analysis for all 137 antiferromagnets in our tests, so it is as sure as the calculated order and structure."}, "notes": ["These values belong to the calculated collinear order, which may well not be the real one, and another order would have others.", "The remaining notes are on the crystal's structure and ground state.", "In our tests on oxides, the gap in r²SCAN with a U missed measured ones by 0.5 eV on average, and was about as often too wide as too narrow.", "r²SCAN+U can choose the wrong magnetic order, or give one to a crystal that really has none."], "structure": {"cell": {"a": 7.372, "b": 8.98, "c": 9.332, "beta": 111.06}, "sites": [["Ca", "4e", 0.2424, 0.0637, 0.0541], ["Co", "4e", 0.3024, 0.0504, 0.6908], ["As", "4e", 0.0847, 0.7361, 0.7735], ["As", "4e", 0.4902, 0.7013, 0.0512], ["O", "4e", 0.0767, 0.6368, 0.6201], ["O", "4e", 0.1244, 0.2311, 0.6954], ["O", "4e", 0.1649, 0.5874, 0.2882], ["O", "4e", 0.2562, 0.6439, 0.9343], ["O", "4e", 0.3515, 0.1884, 0.5388], ["O", "4e", 0.4772, 0.0856, 0.3021], ["O", "4e", 0.4965, 0.6184, 0.5981]], "relaxed_in": "r²SCAN+U (U = 2.3 eV on Co)", "starting_structure": "a calculated one from the Materials Project"}, "values": {"is_altermagnet": false, "largest_spin_moment_within_a_sphere_μB": 2.58, "best_other_order_less_best_altermagnet_meV_per_magnetic_atom": -0.8}, "ground_state": {"method": "r²SCAN+U", "program": "dft", "energy_above_hull_meV_per_atom": 11, "magnetic_order": "antiferromagnetic"}, "notes_on_the_results": {"notes": ["In the calculated order, spins are opposed in all of the Co–Co pairs at 4.69 Å and in all at 5.25 Å. The real crystal's pattern can be another.", "It isn't an altermagnet, since an inversion takes one spin's atoms to the other's, which makes the two spins' bands the same at every k-point. Of the orders that were searched, the best altermagnet lies 0.8 meV per Co higher. That compares the best order of each sort on the structure and k-points of the search's rougher runs, and so leaves out what each gains by relaxing."]}}